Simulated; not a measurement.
{"formula": "Mg4ZnTa3N8", "space_group": "R-3m", "property": "optical response and colour of a metal", "method": {"name": "r²SCAN", "program": "dft", "known_error": "In our tests on 21 metals, its reflectance near 633 nm missed the measured one by 4 percentage points in the median, but by 19 to 28 in copper, TiN and AuAl₂, and in an earlier test by 38 in VN."}, "notes": ["The spectrum is that of independent particles, without local fields or spin–orbit coupling. The free electrons' damping isn't calculated, but taken as 0.1 eV. The transitions between bands are smeared by 0.1 eV, and their lifetimes, which would smooth peaks and dips, are left out.", "A reflectance is a flat surface's at normal incidence, and the colour is that of its mirror reflection in daylight. They and ε are means over polarisations. The film is free-standing and has that mean ε, and the sunlight is AM1.5G. The sphere is far smaller than the wavelength, and a value for a range is a mean over photon energy.", "The lowest plasmon is taken as the first energy at which ε₁ rises through zero with an ε₂ under 2, or under 5 if that zero is sharp. The strongest peak of energy loss can lie far higher."], "values": {"unscreened_plasma_energy_of_free_electrons_eV": 3.25, "least_unscreened_plasma_energy_over_polarisations_eV": 2.58, "polarisation_of_plasmon_and_onset": "across c", "lowest_plasmon_eV": 1.22, "interband_onset_eV": null, "width_of_clear_window_above_plasmon_eV": 0.28, "reflectance_percent": {"450 nm": 29, "550 nm": 21, "633 nm": 20, "650 nm": 19}, "permittivity_at_633_nm": {"ε1": 6.5, "ε2": 1.5}, "interband_ε2": {"0.5 eV": 4.5, "0.75 eV": 1.1, "1 eV": 0.34, "1.25 eV": 0.19, "1.5 eV": 0.72, "2 eV": 1.6, "3 eV": 5.7, "5 eV": 3.0}, "colour_CIELAB": {"L*": 54, "a*": 1, "b*": -11, "C*": 11}, "sunlight_absorbed_by_an_opaque_piece_percent": 70, "daylight_through_a_10_nm_film_percent": 75, "width_of_hyperbolic_range_eV": 0.12, "absorption_of_a_small_sphere_in_water_um2_per_um3": {"400 to 700 nm": 4.9, "700 to 1350 nm": 11}, "mean_interband_ε2_from_800_to_2500_nm": 0.97}, "structure": {"cell": {"a": 6.154, "c": 15.188}, "sites": [["Mg", "3a", 0, 0, 0], ["Mg", "9e", 0.5, 0, 0], ["Zn", "3b", 0, 0, 0.5], ["Ta", "9d", 0.5, 0, 0.5], ["N", "6c", 0, 0, 0.2462], ["N", "18h", 0.1603, 0.8397, 0.0879]], "relaxed_in": "r²SCAN", "starting_structure": "a calculated one from the Alexandria database"}, "ground_state": {"method": "r²SCAN", "program": "dft", "energy_above_hull_meV_per_atom": 76, "magnetic_order": "none"}, "notes_on_the_results": {"notes": ["The free electrons' plasma energy is 3.25 eV (3.5 across c and 2.6 along c). The plasmon is given for light polarised across c, where the crystal conducts best. With the transitions between bands, the lowest plasmon lies at 1.22 eV, where that polarisation's ε₁ rises through zero and ε₂, with the free electrons' part, is 0.92. By axis, the lowest plasmons are: 1.22 eV across c and 0.99 eV along c.", "Up to 8 eV, the mean ε₂ of the transitions between bands has local peaks of 5.5 at 3.1 eV and 11 at 4.0 eV. For light polarised across c, the ε₂ of the transitions between bands is already over 1 at 0.3 eV, the lowest energy that is looked at, so no onset is given. But it falls under 1 higher up. Counting only energies below 5 eV, it stays there longest from 0.83 eV, and that stretch ends at 1.51 eV. It stays under 1 from the plasmon up to 1.51 eV, which is a clear window of 0.28 eV.", "At 633 nm, depending on the polarisation, it reflects 21% across c and 18% along c, a contrast of 3 points.", "Between 0.5 and 5 eV, a small sphere of it in water absorbs with its most prominent peak at 1.06 eV, where its cross-section for each volume is 55 μm² per μm³ and ε is −3.5 + 1.4i for the polarisation that absorbs most. The sphere's plasmon needs ε₁ near −3.5 and a small ε₂.", "From 1.04 eV to 1.16 eV the crystal is hyperbolic: ε₁ is negative for one polarisation and positive for another, and in both larger in size than ε₂. The loss matters least at 1.09 eV, where ε is −2.7 + 1.3i across c and 1.3 + 0.60i along c. Its lower end is set by the positive ε₁, and just beyond it ε is 0.56 + 0.70i along c. Its upper end is set by the negative ε₁, and just beyond it ε is −0.99 + 1.0i across c.", "The remaining notes are on the crystal's structure and ground state.", "The ground state's Fermi level lies about 0.7 eV above a gap of about 0.7 eV, with 1 electron between them for every 16 atoms."]}, "run_times": {"this_property": ["r²SCAN single point with independent-particle optics (16 atoms, 7×7×7 k-mesh, 139 bands, k·p interpolation between the k-points): 97 s on 4 vCPUs (AMD EPYC)."]}}